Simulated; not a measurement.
{"formula": "Y2O2Te", "space_group": "I4/mmm", "property": "point defect", "of": {"defect": "interstitial O"}, "method": {"name": "r²SCAN supercell at one k-point, searched from several starting structures in PBEsol, corrected for its size, and set against HSE06's band edges", "program": "VASP 6.6.1, with our DFT code for the band edges and the permittivity, and pydefect 0.10.1 for the correction"}, "notes": ["Charges from 0 to −2 were calculated, in a supercell of 60 atoms whose images lie 11.1 Å apart. There, at one mean-value k-point, away from Γ, VASP relaxed nine defect structures with PBEsol, and then, with r²SCAN, the best at each charge that the defect held. A relaxation stops, often at its first step in the second functional, once it is predicted to gain under 4 meV more in the first or 8 meV in the second, and that gain is counted. One that runs out of steps may have up to 50 meV left. The size correction (after Kumagai and Oba) uses a static permittivity of 14 to 28 by axis.", "Only its likeliest places were calculated, so a lower one may have been missed. Only the nearest neighbours are listed, so longer bonds may be left out.", "The remaining notes are on the crystal's structure and ground state.", "The gap in r²SCAN is typically 20 to 30% too narrow, by our tests."], "structure": {"cell": {"a": 3.924, "c": 12.464}, "sites": [["Y", "4e", 0, 0, 0.3367], ["O", "4d", 0, 0.5, 0.25], ["Te", "2a", 0, 0, 0]], "relaxed_in": "r²SCAN", "starting_structure": "a calculated one from the Materials Project"}, "values": {"host_band_gap_eV": 1.65, "stable_charges": [0, -2], "further_charges_may_be_stable": true, "transition_levels": [{"charges": "0/-2", "above_valence_band_eV": 0.93, "below_conduction_band_eV": 0.72}], "formation_energy_with_fermi_level_at_valence_band_top_eV": {"0": 1.32, "-2": 3.19}, "formation_energy_with_fermi_level_in_mid_gap_eV": 1.32, "growth_for_these_energies": {"favours_the_defect": "most", "chemical_potentials_from_elements_at_0_K_eV": {"O": -3.08}, "in_equilibrium_with": ["elemental Te", "solid Y₂O₃ from the Materials Project"]}, "opposite_growth": {"chemical_potentials_from_elements_at_0_K_eV": {"O": -6.56}, "in_equilibrium_with": ["solid Y₃Te₂ from Alexandria", "solid Y₈Te₃ from the Materials Project"], "adds_to_formation_energy_eV": 3.48}}, "ground_state": {"method": "r²SCAN", "program": "our DFT code", "energy_above_hull_meV_per_atom": 0, "magnetic_order": "none"}, "notes_on_the_results": {"notes": ["Aligned by the mean electrostatic potential, HSE06's valence-band top lies 0.23 eV below r²SCAN's, and its conduction-band bottom 0.01 eV below r²SCAN's, whose gap is 1.43 eV with the supercell's settings. These values leave out spin–orbit coupling, which narrows the ground state's gap by 0.02 eV. Unless it is said below, a deep level stays put while those edges move, so its depth changes by that edge's shift.", "The level (0/−2) takes more than one electron at once (negative U), and there the charge −1 lies 0.20 eV higher with its hole self-trapped (and its self-interaction taken out).", "At a charge of −2, it has 2 Y at 2.03 Å. At a charge of 0, it has 1 Te at 2.05 Å and 2 Y at 2.23 Å.", "From its element at 0 K, whatever else that would form, it costs 3.08 eV less.", "The following capture's numbers are only for information, and aren't settled, since one of its two states is never stable. At a charge of −1 the defect can capture an electron from the conduction-band bottom, which frees 0.92 eV. The atoms then move, by 4.8 amu^½ Å in mass-weighted distance, and give 0.85 eV to phonons, so the emission peaks at 0.07 eV. Of that relaxation, 0.24 eV is the correction for the cell's size, mostly for the ions' polarisation beyond it. The motion and its forces are only those within the cell. By the forces that set off that motion, the phonons' mean energy is 31 meV, and so the Huang–Rhys factor is 28. That makes the band 0.38 eV wide at half its height in the cold, and 0.52 eV at 300 K. The two states' parabolas cross 0.00 eV up, which is the classical barrier to capture without light. Any error in HSE06's gap passes into these energies. This capture is at the level (−1/−2), 0.73 eV above the valence-band top and 0.92 eV below the conduction-band bottom. That isn't among the levels above, since the state at a charge of −1 misses being stable by 0.20 eV where it comes nearest. In that state the hole traps itself. 30% of its orbital is on one Te, with 24% on one O and 14% in all on two Y nearby. The Te's 8 bonds to Y, of 3.17 to 3.72 Å, change by between −0.13 and +0.14 Å. At one O, the angle between its two bonds closes from 174° to 152°. Of the atoms that hold it, one O and one Te close from 3.08 to 2.46 Å.", "No run was made at a positive charge, since the search stops where PBEsol shows no level of the defect's own for more holes, so such a state isn't ruled out.", "With the Fermi level at the valence-band top, the formation energy is 2.46 eV at a charge of −1. By these runs that charge is never stable.", "O₂ is taken as no richer than at 1000 K and 1 bar, and all else is at 0 K. With the Fermi level less than 0.06 eV below the conduction-band bottom its energy is below zero, so it would form until it had pushed the Fermi level back."], "on_the_method": {"known_error": "This sort of defect wasn't checked systematically, but donors' levels deeper than 0.1 eV were 0.4 eV from measured ones on average, and anion vacancies' 0.6 eV; formation energies were 0.5 eV off for Schottky and Frenkel pairs, nearly all in halides, and a like calculation of neutral oxygen vacancies was 0.8 eV off."}}, "run_times": {"this_property": ["Our DFT code, r²SCAN single point (5 atoms, 100 k-points): 4 s on 4 vCPUs (AMD EPYC).", "Our DFT code, HSE06 single point with band energies (5 atoms, 147 k-points, bands at 4 k-points): 6.1 min on 16 vCPUs (AMD EPYC).", "Our DFT code, r²SCAN single point with band energies (5 atoms, 243 k-points, bands at 4 k-points): 5 s on 4 vCPUs (AMD EPYC).", "Our DFT code, r²SCAN DFPT Γ-point phonons, permittivity and Born charges with their ground state (5 atoms, 147 k-points, further k-points of its own for the field's response): 34 s on 4 vCPUs (AMD EPYC).", "pydefect, finite-size charge corrections, 14 runs: 2 to 7 s each on 4 vCPUs (AMD EPYC), summing to 61 s.", "Its runs, timed or not, include those on the perfect crystal, and any on an element, but not those behind its hull of competing phases."]}}